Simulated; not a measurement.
{"formula": "K3Ca2NbO6", "space_group": "C2/m", "property": "band gap", "method": {"name": "HSE06, without phonons or spin–orbit coupling, but for the values that name the coupling", "program": "dft"}, "notes": ["HSE06's band edges were sought on its k-mesh, at points where the ground state's bands lie at or near their edges, and where its own levels pointed to a narrower gap. So a place that symmetry doesn't fix is usually taken from those bands, and is only rough.", "Coordinates of k are in the reciprocal axes of the conventional cell."], "structure": {"cell": {"a": 5.828, "b": 10.083, "c": 6.396, "beta": 107.73}, "sites": [["K", "2a", 0, 0, 0], ["K", "4g", 0, 0.3307, 0], ["Ca", "4h", 0, 0.1665, 0.5], ["Nb", "2d", 0, 0.5, 0.5], ["O", "4i", 0.2721, 0, 0.6849], ["O", "8j", 0.2068, 0.3548, 0.6844]], "relaxed_in": "r²SCAN", "starting_structure": "a calculated one from the Alexandria database"}, "values": {"band_gap_eV": 5.23, "gap_type": "indirect", "valence_top_at": "near k = (0.1, 1, 0.34)", "conduction_bottom_at": "zone-boundary point k = (0, 1, 0)", "least_direct_gap_eV": 5.27, "least_direct_gap_at": "zone-boundary point k = (0, 1, 0)", "band_gap_with_spin_orbit_eV": 5.23}, "ground_state": {"method": "r²SCAN", "program": "dft", "energy_above_hull_meV_per_atom": 15, "band_gap_eV": 4.15, "magnetic_order": "none"}, "notes_on_the_results": {"notes": ["Spin–orbit coupling doesn't change the gap in r²SCAN on this structure, and so is taken not to change HSE06's."], "on_the_method": {"known_error": "In our tests on 35 oxides of early transition metals to which it gave over 4 eV, HSE06's gap was always wider than the measured one, mostly an edge of absorption, by 1.0 eV on average."}}, "run_times": {"this_property": ["HSE06 single point with band energies (12 atoms, 30 k-points, bands at 6 k-points): 24 s on 16 vCPUs (Intel Xeon).", "r²SCAN+SOC single point with band energies (12 atoms, 60 k-points, with a search for the band edges over many further k-points): 26 s on 16 vCPUs (Intel Xeon).", "Together these used 13 vCPU-minutes.", "Of these, the runs added for a study of the band edges with spin–orbit coupling (methods run: r²SCAN+SOC) used 6.9 vCPU-minutes.", "A calculation may also rest on runs that weren't added for it."]}}